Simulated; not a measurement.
{"material": "amorphous SiO₂/largely crystalline HfO₂ with an oxide layer of Ge, at 3.6×10¹⁴ cations/cm²", "family": "thinner and thicker dipole layers between amorphous silica and largely crystalline hafnia", "design": {"dopant": "Ge", "codopant": null, "share": 50, "cations": 4}, "added_cations_1e14_per_cm2": {"Ge": 3.63}, "method": "Learned potentials made this structure. NEP89 quenched the two films, and PET-MAD relaxed them, and then, with every mass set to 25 u, melted the middle of the stack at 5000 K, held it at 3200 K for 4.5 ps, cooled it to 1400 K in 9 ps and then to 100 K, and relaxed it. r²SCAN at 500 eV (PAW, Γ point, dipole correction) then relaxed it for up to 12 steps, towards 0.12 eV/Å. Atoms tagged 0 stayed where the potentials put them, and those tagged 2 moved as one body. The undoped stacks' and crystalline oxides' values were calculated beforehand in the DFT code, with the same PAW files. A threshold shift is the vacuum step of a blank, which is the same stack with a layer of HfO₂, less this stack's. The blank's layer has as many cations as this one. What HSE06 adds to the blank is taken from a blank with eight. No cell was tested for whether bonds still join the silica to the hafnia.", "check_against_measurements": "At this dose the method failed its check. With La, Al and Y, mean shifts from the blank were 0.165 V off, where predicting no shift gives 0.166, though the three came out in the measured order. From the stack with no layer, which wasn't the check's zero, they were 0.05 V off. The measured values were interpolated or scaled from other doses, and the other elements and quantities are unchecked at this one. No measured shift was compared for Ge.", "limits": "There is no silicon channel, gate metal or fixed charge, and the layer was put at the interface by hand. The potentials have no explicit long-range electrostatics. PET-MAD's energies favour large dipoles more than r²SCAN's do, so it probably exaggerates differences between layers. The slab's free faces can set its gap. The melt's height is fixed by an assumed volume for each oxide, which the added thickness mostly repeats.", "note": "This is one small glass. Its step scatters from glass to glass by 0.6 to 1.2 V, depending on the layer, so only the mean of many is a prediction. A state's shares are as the DFT code divides it among the atoms, and another division would give other shares.", "zero_of_the_shifts": "The blank only adds HfO₂ to HfO₂, which should shift nothing, yet its vacuum step lies 0.21 ± 0.05 V from that of the stack with no layer, for an unknown cause. So the zero of these shifts is unsure by about that much, and those from the blank were mostly more negative than the measured ones.", "threshold_shift_of_all_cells_V": {"mean": 0.013, "standard_error": 0.075, "cells": 125, "mean_from_the_stack_with_no_layer": 0.232}, "r2SCAN": {"vacuum_step_hafnia_less_silica_eV": -1.141, "slab_gap_eV": 4.185, "highest_filled_state_shares": {"O": 0.96, "Si": 0.0, "Hf": 0.02, "Ge": 0.02}, "lowest_empty_state_shares": {"O": 0.55, "Si": 0.03, "Hf": 0.2, "Ge": 0.23}, "threshold_shift_V": 0.464, "largest_force_left_eV_per_angstrom": 0.421, "dopants": {"Ge": {"effective_coordination_number": 3.97, "oxygen_bond_angstrom": 1.779, "share_of_its_oxygens_on_Si": 0.25, "share_of_its_oxygens_on_Hf": 0.81}}, "Si_O_Si_bridges": 46, "oxygens_on_one_Si": 4, "O_O_bonds": 0}, "structure_from_the_learned_potentials": {"cell_angstrom": [10.5, 10.5, 28.0], "elements": "O Si O Si O O O O O O Si O Si O O O O Si O Si O O O Si O O Si O O O O Si Si Si O O Si O Si O O O O O O O Si Si Si O Si O Si Si O Si O O O O Si O Si Si O O O O O O Si O O Hf O O O O O O O Hf O O Hf O O Hf Hf Hf Hf O O O O O Hf O O O O O Hf O Hf Hf Hf O Hf O Hf Hf O O O Hf O Hf Hf O O O O Hf O O O O O O Hf O O Hf O O Hf O O Hf Hf O O O O Ge O O O Ge Ge O O O O Ge", "tags": "100011000101101101011011100110011111000111001110001001111000010000000100112112122211122211122211212112212121122112112112212212222112221121122211111111111111", "positions_angstrom": [[1.168, 2.871, 10.569], [8.499, 0.38, 6.524], [6.005, 5.307, 8.116], [9.253, 5.872, 7.059], [7.218, 2.128, 12.09], [6.992, 3.769, 10.008], [2.183, 1.842, 8.304], [8.112, 10.235, 7.967], [0.698, 2.908, 6.384], [6.196, 9.01, 9.369], [9.8, 2.844, 7.231], [9.895, 6.119, 10.708], [0.988, 1.766, 9.417], [5.594, 0.103, 7.497], [3.054, 3.587, 12.21], [9.119, 0.429, 11.305], [1.512, 9.627, 7.973], [6.551, 8.528, 10.863], [10.091, 1.973, 8.568], [9.19, 7.312, 9.899], [4.396, 4.062, 9.898], [7.318, 10.379, 5.512], [6.856, 0.992, 9.83], [4.15, 4.504, 11.452], [6.853, 9.833, 11.805], [7.854, 5.862, 6.226], [1.434, 7.113, 6.209], [0.625, 9.477, 12.402], [2.945, 8.184, 9.904], [1.994, 0.681, 5.944], [9.397, 4.352, 7.597], [2.027, 9.377, 13.201], [10.405, 9.975, 11.022], [1.448, 3.295, 12.115], [9.662, 6.535, 13.375], [5.278, 7.724, 11.372], [5.011, 2.874, 6.309], [5.503, 6.865, 6.008], [4.252, 7.87, 6.016], [7.78, 7.504, 10.696], [3.095, 8.434, 12.44], [0.976, 0.36, 10.211], [9.069, 6.907, 8.322], [4.816, 9.271, 5.3], [10.012, 8.696, 10.107], [3.47, 5.984, 11.414], [7.054, 3.702, 11.638], [2.5, 8.381, 8.365], [2.096, 2.129, 6.7], [8.59, 2.023, 6.501], [3.682, 7.568, 11.218], [5.71, 4.23, 5.728], [5.738, 3.947, 8.992], [9.704, 5.438, 12.166], [8.326, 4.54, 12.183], [7.526, 0.742, 11.301], [0.546, 4.593, 12.352], [1.685, 7.072, 7.829], [0.053, 6.23, 6.091], [9.991, 10.393, 6.218], [1.025, 9.971, 6.443], [5.628, 4.339, 12.17], [6.66, 10.376, 8.679], [6.28, 5.552, 6.515], [3.852, 8.416, 7.483], [5.303, 1.534, 5.427], [3.381, 3.003, 6.275], [5.571, 2.79, 7.853], [1.128, 8.597, 5.615], [0.984, 2.238, 13.243], [5.718, 0.02, 5.874], [2.946, 6.941, 5.524], [1.208, 2.528, 18.451], [6.689, 6.79, 15.383], [6.354, 9.214, 20.88], [2.27, 2.484, 15.821], [7.971, 5.344, 19.009], [6.351, 3.967, 20.881], [9.896, 5.084, 17.388], [8.104, 3.641, 22.692], [8.104, 8.892, 22.693], [4.602, 5.082, 21.175], [1.137, 7.884, 18.414], [0.99, 0.099, 19.08], [9.828, 1.267, 18.498], [9.852, 9.215, 20.876], [1.11, 1.199, 22.639], [8.102, 10.33, 21.166], [1.029, 3.852, 16.848], [2.694, 1.2, 18.602], [8.155, 3.953, 17.38], [9.856, 1.241, 20.685], [4.604, 1.199, 22.639], [2.85, 3.968, 20.882], [6.394, 2.776, 17.018], [9.65, 9.973, 17.201], [4.604, 10.329, 21.167], [4.491, 7.802, 18.895], [1.101, 3.639, 22.7], [8.169, 7.826, 18.261], [5.927, 7.707, 16.944], [6.353, 6.491, 20.69], [2.852, 7.745, 22.271], [8.266, 5.472, 15.411], [2.852, 2.492, 22.267], [4.694, 4.026, 17.388], [9.853, 2.495, 22.267], [2.885, 4.903, 17.136], [1.064, 9.102, 16.579], [1.098, 8.892, 22.694], [1.103, 5.08, 21.174], [10.004, 6.675, 18.545], [4.685, 0.086, 18.999], [2.855, 1.245, 20.679], [8.108, 0.14, 19.088], [2.794, 6.581, 18.516], [4.598, 3.639, 22.695], [6.318, 6.656, 18.619], [4.614, 9.251, 17.393], [9.856, 3.964, 20.88], [8.096, 1.202, 22.637], [1.161, 5.416, 19.084], [1.109, 6.452, 22.643], [1.102, 10.331, 21.166], [3.046, 7.665, 16.704], [2.857, 6.495, 20.687], [2.851, 9.22, 20.885], [9.852, 6.491, 20.69], [8.105, 6.451, 22.645], [10.355, 7.402, 16.224], [6.464, 1.339, 18.559], [6.351, 1.242, 20.681], [4.604, 8.889, 22.693], [6.354, 7.743, 22.271], [2.768, 10.219, 17.211], [0.657, 4.87, 15.145], [9.853, 7.747, 22.269], [4.705, 5.25, 18.992], [6.312, 5.309, 16.953], [6.351, 2.494, 22.265], [8.105, 5.081, 21.172], [4.603, 6.448, 22.649], [6.568, 10.235, 17.189], [4.328, 2.494, 18.499], [2.725, 0.288, 13.56], [1.728, 1.372, 14.582], [0.746, 0.162, 15.354], [4.819, 6.642, 14.518], [7.865, 8.389, 15.482], [8.053, 9.194, 17.064], [3.69, 7.882, 15.022], [9.695, 2.624, 16.857], [4.598, 9.313, 15.323], [1.969, 8.42, 14.587], [8.145, 2.597, 18.865], [9.932, 6.088, 15.084]]}, "structure_after_r2SCAN": {"cell_angstrom": [10.5, 10.5, 28.0], "elements": "O Si O Si O O O O O O Si O Si O O O O Si O Si O O O Si O O Si O O O O Si Si Si O O Si O Si O O O O O O O Si Si Si O Si O Si Si O Si O O O O Si O Si Si O O O O O O Si O O Hf O O O O O O O Hf O O Hf O O Hf Hf Hf Hf O O O O O Hf O O O O O Hf O Hf Hf Hf O Hf O Hf Hf O O O Hf O Hf Hf O O O O Hf O O O O O O Hf O O Hf O O Hf O O Hf Hf O O O O Ge O O O Ge Ge O O O O Ge", "tags": "100011000101101101011011100110011111000111001110001001111000010000000100112112122211122211122211212112212121122112112112212212222112221121122211111111111111", "positions_angstrom": [[1.203, 2.78, 10.626], [8.499, 0.38, 6.524], [6.005, 5.307, 8.116], [9.253, 5.872, 7.059], [7.08, 2.114, 12.105], [6.99, 3.752, 9.991], [2.183, 1.842, 8.304], [8.112, 10.235, 7.967], [0.698, 2.908, 6.384], [6.196, 9.008, 9.381], [9.8, 2.844, 7.231], [9.876, 6.16, 10.693], [0.986, 1.743, 9.419], [5.594, 0.103, 7.497], [3.076, 3.598, 12.235], [9.056, 0.587, 11.201], [1.512, 9.627, 7.973], [6.49, 8.524, 10.887], [10.091, 1.973, 8.568], [9.07, 7.299, 9.9], [4.408, 3.98, 9.911], [7.318, 10.379, 5.512], [6.765, 0.997, 9.826], [4.155, 4.493, 11.438], [6.899, 9.814, 11.804], [7.854, 5.862, 6.226], [1.434, 7.113, 6.209], [0.315, 9.417, 12.291], [2.925, 8.237, 9.907], [1.994, 0.681, 5.944], [9.397, 4.352, 7.597], [1.639, 9.175, 13.151], [10.234, 10.015, 10.909], [1.472, 3.267, 12.156], [9.458, 6.419, 13.308], [5.14, 7.904, 11.496], [5.011, 2.874, 6.309], [5.503, 6.865, 6.008], [4.252, 7.87, 6.016], [7.632, 7.388, 10.693], [2.708, 8.163, 12.443], [0.912, 0.309, 10.16], [9.069, 6.907, 8.322], [4.816, 9.271, 5.3], [9.744, 8.763, 10.018], [3.508, 5.963, 11.245], [7.04, 3.675, 11.615], [2.5, 8.381, 8.365], [2.096, 2.129, 6.7], [8.59, 2.023, 6.501], [3.585, 7.56, 11.222], [5.71, 4.23, 5.728], [5.738, 3.947, 8.992], [9.693, 5.378, 12.099], [8.388, 4.396, 12.075], [7.452, 0.765, 11.287], [0.567, 4.582, 12.295], [1.685, 7.072, 7.829], [0.053, 6.23, 6.091], [9.991, 10.393, 6.218], [1.025, 9.971, 6.443], [5.649, 4.403, 12.166], [6.66, 10.376, 8.679], [6.28, 5.552, 6.515], [3.852, 8.416, 7.483], [5.303, 1.534, 5.427], [3.381, 3.003, 6.275], [5.571, 2.79, 7.853], [1.128, 8.597, 5.615], [1.055, 2.256, 13.343], [5.718, 0.02, 5.874], [2.946, 6.941, 5.524], [0.476, 2.075, 18.16], [5.937, 6.296, 14.97], [5.617, 8.72, 20.471], [2.323, 2.03, 15.992], [7.117, 4.798, 18.632], [5.614, 3.473, 20.473], [9.024, 4.782, 17.102], [7.367, 3.147, 22.284], [7.367, 8.398, 22.284], [3.865, 4.587, 20.766], [0.497, 7.471, 18.178], [0.277, -0.416, 18.461], [9.081, 0.847, 18.069], [9.116, 8.721, 20.468], [0.373, 0.704, 22.231], [7.365, 9.836, 20.758], [0.214, 3.657, 16.875], [2.066, 0.833, 18.137], [7.342, 3.496, 16.998], [9.119, 0.746, 20.277], [3.867, 0.704, 22.23], [2.113, 3.474, 20.473], [5.639, 2.242, 16.617], [8.863, 9.627, 16.693], [3.867, 9.834, 20.759], [3.828, 7.336, 18.573], [0.364, 3.144, 22.291], [7.468, 7.394, 17.902], [5.284, 7.183, 16.59], [5.616, 5.997, 20.281], [2.115, 7.25, 21.863], [7.607, 5.108, 14.994], [2.115, 1.998, 21.858], [3.852, 3.394, 16.896], [9.116, 2.0, 21.859], [2.141, 4.522, 16.818], [0.37, 8.881, 16.503], [0.361, 8.398, 22.285], [0.366, 4.585, 20.766], [9.293, 6.407, 18.195], [3.979, -0.373, 18.614], [2.118, 0.751, 20.271], [7.41, -0.328, 18.701], [2.159, 6.119, 18.152], [3.862, 3.145, 22.287], [5.542, 6.069, 18.218], [3.982, 8.741, 17.054], [9.119, 3.47, 20.472], [7.359, 0.708, 22.228], [0.409, 4.92, 18.627], [0.372, 5.957, 22.235], [0.365, 9.837, 20.758], [2.416, 7.192, 16.416], [2.12, 6.0, 20.279], [2.114, 8.725, 20.476], [9.115, 5.996, 20.281], [7.368, 5.956, 22.236], [9.675, 7.075, 16.092], [5.732, 0.863, 18.176], [5.614, 0.747, 20.272], [3.867, 8.394, 22.284], [5.617, 7.248, 21.863], [2.208, 9.759, 16.855], [-0.034, 4.467, 15.039], [9.116, 7.253, 21.86], [3.943, 4.754, 18.57], [5.506, 4.753, 16.471], [5.614, 1.999, 21.856], [7.368, 4.586, 20.764], [3.866, 5.954, 22.24], [5.871, 9.749, 16.813], [3.728, 2.08, 18.325], [2.41, 0.027, 13.568], [1.539, 1.151, 14.624], [0.304, 0.17, 15.36], [4.027, 6.11, 14.177], [7.145, 7.884, 15.073], [7.33, 8.702, 16.631], [2.974, 7.397, 14.725], [8.988, 2.31, 16.57], [4.014, 8.745, 14.989], [1.311, 8.187, 14.436], [7.38, 2.126, 18.469], [9.292, 5.752, 14.942]]}, "run_times": ["melt and quench of 2 cells with the learned potential PET-MAD, 64 runs (156 atoms): 2,518 to 5,607 s each on 4 vCPUs (AMD EPYC, Intel Xeon).", "r²SCAN relaxation, 128 runs (156 atoms): 89 to 1,239 s each on 16 vCPUs (AMD EPYC, Intel Xeon).", "HSE06 single point, 3 runs (156 atoms): 444 to 1,556 s each on 16 vCPUs (AMD EPYC, Intel Xeon)."]}